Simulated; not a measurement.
{"series": "Capture at the (-2/-3) level of Sc_Si in 4H-SiC, alone and with a neighbouring defect", "what_changes": "the neighbour", "about": "These values are gathered from the members' own records, and the series may have further members that aren't given here. A pair of members is compared in the methods that have both. The methods disagree on it if two put it in opposite orders, each by more than any stated margin, and it's otherwise too close to tell if one is within that margin. Signs are counted likewise. A percentage is null where the mean size is within the margin. Agreement between methods doesn't show that they're right.", "quantities": [{"quantity": "the level above the valence band, in eV", "methods_and_checks": ["DFT, in supercells of 120 to 224 sites, with the screened hybrid HSE06, r²SCAN with 1/ε∞ of exact exchange (DD-r²SCAN), the middle-range hybrid HISS and plain r²SCAN. Each has its own band edges and its own curves, along the line between the two charges' minima. A small v is a vacancy. HSE06's levels passed their lab check, missing 55 measured ones, mostly in Si, Ge and GaN, by 0.13 eV on average (10% of the gap), while HISS's and r²SCAN's failed it. HSE06's differences within a host missed by 0.14 eV, nearly their own mean size, its only three in oxides were about 0.4 eV too shallow, and no gate oxide or silicon nitride was checked."], "members": [{"member": "Sc_Si–v_Si", "note": "It lies on the hexagonal site of Si and the quasi-cubic site of Si. Its own record has further notes. The search for starts, in HSE06 or r²SCAN, met a state well under its own lowest Sc_Si–v_Si(-2), at this charge or another, in which the host had rearranged further or another defect had formed. That state wasn't taken as a start. The search for starts, in HSE06 or r²SCAN, met a state well under its own lowest Sc_Si–v_Si(-3), at this charge or another, in which the host had rearranged further or another defect had formed. That state wasn't taken as a start.", "HSE06": 2.6, "DD-r²SCAN": 2.8, "HISS": 2.99, "r²SCAN": 2.23}, {"member": "Be_Si–Sc_Si", "note": "It lies on the hexagonal site of Si and the quasi-cubic site of Si. Its own record has further notes.", "HSE06": 2.04, "DD-r²SCAN": 2.21, "HISS": 2.35, "r²SCAN": 1.72}, {"member": "Mg_Si–Sc_Si", "note": "It lies on the quasi-cubic site of Si and the quasi-cubic site of Si. Its own record has further notes.", "HSE06": 1.81, "DD-r²SCAN": 1.97, "HISS": 2.12, "r²SCAN": 1.5}], "agreement": {"margin": 0.03, "all methods": {"on_each_member's_sign": {"agree": 3, "disagree": 0}, "on_each_pair's_order": {"agree": 3, "disagree": 0}}, "DD-r²SCAN against HSE06": {"on_each_member's_sign": {"agree": 3, "disagree": 0}, "on_each_pair's_order": {"agree": 3, "disagree": 0}, "mean_difference": 0.177, "mean_absolute_difference_as_percent_of_the_mean_size": 8.2, "mean_absolute_difference_in_changes_between_members_as_percent_of_their_mean_size": 5.1}, "HISS against HSE06": {"on_each_member's_sign": {"agree": 3, "disagree": 0}, "on_each_pair's_order": {"agree": 3, "disagree": 0}, "mean_difference": 0.337, "mean_absolute_difference_as_percent_of_the_mean_size": 15.7, "mean_absolute_difference_in_changes_between_members_as_percent_of_their_mean_size": 10.1}, "r²SCAN against HSE06": {"on_each_member's_sign": {"agree": 3, "disagree": 0}, "on_each_pair's_order": {"agree": 3, "disagree": 0}, "mean_difference": -0.333, "mean_absolute_difference_as_percent_of_the_mean_size": 15.5, "mean_absolute_difference_in_changes_between_members_as_percent_of_their_mean_size": 7.6}}}, {"quantity": "the mean of the two charges' relaxation energies, in eV", "methods_and_checks": ["DFT, in supercells of 120 to 224 sites, with the screened hybrid HSE06, r²SCAN with 1/ε∞ of exact exchange (DD-r²SCAN), the middle-range hybrid HISS and plain r²SCAN. Each has its own band edges and its own curves, along the line between the two charges' minima. A small v is a vacancy. These missed their lab check: 20 in HSE06, mostly in GaN, were too large by 0.17 eV on average (53% of their mean), as an offset and not a factor, though changes within a host were good to 28%."], "members": [{"member": "Sc_Si–v_Si", "note": "It lies on the hexagonal site of Si and the quasi-cubic site of Si. Its own record has further notes.", "HSE06": 0.39, "DD-r²SCAN": 0.39, "HISS": 0.48}, {"member": "Be_Si–Sc_Si", "note": "It lies on the hexagonal site of Si and the quasi-cubic site of Si. Its own record has further notes.", "DD-r²SCAN": 0.44, "HISS": 0.5, "r²SCAN": 0.37}, {"member": "Mg_Si–Sc_Si", "note": "It lies on the quasi-cubic site of Si and the quasi-cubic site of Si. Its own record has further notes.", "HSE06": 0.39, "DD-r²SCAN": 0.41, "HISS": 0.47, "r²SCAN": 0.32}]}, {"quantity": "the classical barrier to capturing an electron, in eV, where the level is in the gap and the curves give one under 2.5", "methods_and_checks": ["DFT, in supercells of 120 to 224 sites, with the screened hybrid HSE06, r²SCAN with 1/ε∞ of exact exchange (DD-r²SCAN), the middle-range hybrid HISS and plain r²SCAN. Each has its own band edges and its own curves, along the line between the two charges' minima. A small v is a vacancy. These missed their lab check: half of 16 in HSE06 were 0.12 to 2.3 eV where the measured activation energy is under 0.09, so a high one doesn't show that the real capture is slow."], "members": [{"member": "Sc_Si–v_Si", "note": "It lies on the hexagonal site of Si and the quasi-cubic site of Si. Its own record has further notes. HSE06's, DD-r²SCAN's and HISS's rest on an extended curve.", "HSE06": 0.01, "DD-r²SCAN": 0.05, "HISS": 0.03, "r²SCAN": 0.0}, {"member": "Be_Si–Sc_Si", "note": "It lies on the hexagonal site of Si and the quasi-cubic site of Si. Its own record has further notes."}, {"member": "Mg_Si–Sc_Si", "note": "It lies on the quasi-cubic site of Si and the quasi-cubic site of Si. Its own record has further notes."}]}]}